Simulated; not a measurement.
{"formula": "In2SbAs", "space_group": "I-42d", "property": "band gap under pressure", "method": {"name": "r²SCAN+rVV10, from cells of slightly less and more volume with the shape and atoms relaxed, at 0 K", "program": "dft", "known_error": "In our tests of r²SCAN on nine mostly stiff crystals without moments, the gap's dE/d ln V was on average 1.0 eV from the measured one and its dE/dP 7 meV per GPa, though a soft crystal's error per GPa can be many times that."}, "caution": "Some of these results are doubtful; see the notes after them.", "structure": {"cell": {"a": 6.307, "c": 12.569}, "sites": [["In", "8d", 0.2728, 0.25, 0.125], ["Sb", "4a", 0, 0, 0], ["As", "4b", 0, 0, 0.5]], "relaxed_in": "r²SCAN+rVV10", "starting_structure": "a calculated one from the Alexandria database"}, "values": {"gap_slope_with_pressure_meV_per_GPa": null, "gap_slope_with_log_volume_eV": null, "least_direct_gap_slope_with_log_volume_eV": null, "hydrostatic_bulk_modulus_GPa": 52.0}, "ground_state": {"method": "r²SCAN+rVV10", "program": "dft", "energy_above_hull_meV_per_atom": 9, "band_gap_eV": 0.06, "band_gap_with_spin_orbit_eV": 0.0, "magnetic_order": "none"}, "notes_on_the_results": {"notes": ["With 1% less and more volume (steps of 0.01 in ln V), and the shape and atoms relaxed, the pressure changes by +0.53 and −0.51 GPa, which is a bulk modulus of 52.0 GPa. Each 1% of volume changes a by 0.34% and c by 0.33%.", "The r²SCAN+rVV10 gap falls under 0.05 eV, which counts as none, when stretched, so no slope is given. From the squeezed cell to the stretched one, the conduction bands begin 0.118, 0.061 and 0.004 eV above the top of the valence bands.", "Spin–orbit coupling closes the gap in r²SCAN+rVV10, so these values, which leave it out, may be far off.", "The remaining notes are on the crystal's structure and ground state.", "In r²SCAN+rVV10, a gap as narrow as this crystal's is often half the real one, or less."]}, "run_times": {"this_property": ["r²SCAN+rVV10 relaxation in a fixed cell, 5 runs (8 atoms, 392 k-points): from 9 s (1 step) to 18 s (3 steps) on 16 vCPUs, summing to 63 s.", "r²SCAN+rVV10 single point with band energies (8 atoms, 5×5×5 k-mesh, bands at 61 k-points): 26 s on 4 vCPUs (Intel Xeon).", "r²SCAN+rVV10 single point with band energies, 2 runs (8 atoms, 200 k-points, bands at 100 k-points): 13 s each on 16 vCPUs (AMD EPYC).", "Together these used 25 vCPU-minutes."]}}